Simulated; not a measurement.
{"formula": "Ca3Ir", "space_group": "Cmcm", "property": "plasma frequency and Fermi velocity", "method": {"name": "r²SCAN+rVV10", "program": "The DFT code and BoltzTraP2 26.3.1", "known_error": "In our tests on 28 metals, its plasma frequencies missed the measured ones by 13% in the median and were mostly too high, most of all in the magnets Fe and FeSn, at 1.7 and 2.6 times the measured."}, "notes": ["BoltzTraP2 interpolated the bands from 420 irreducible k-points. The sums over the Fermi surface are at 300 K, without spin–orbit coupling. The plasma frequency is Drude's, unscreened. All electrons are taken to have one mean free path λ, which isn't calculated. Correlations that make electrons heavier are left out."], "caution": "The crystal's structure or ground state is in some doubt; see the notes after the results.", "structure": {"cell": {"a": 4.126, "b": 12.138, "c": 9.196}, "sites": [["Ca", "4c", 0, 0.0793, 0.25], ["Ca", "8f", 0, 0.3474, 0.0673], ["Ir", "4c", 0, 0.7455, 0.25]], "relaxed_in": "r²SCAN+rVV10", "starting_structure": "a calculated one from the Alexandria database"}, "values": {"plasma_frequency_eV": 3.15, "rms_fermi_velocity_1e5_m_per_s": 4.41, "resistivity_times_mean_free_path_1e-16_ohm_m2": 22.6, "lowest_plasma_frequency_eV": 2.93, "highest_plasma_frequency_eV": 3.52, "resistivity_times_mean_free_path_along_best_axis_1e-16_ohm_m2": 18.0, "resistivity_times_mean_free_path_along_worst_axis_1e-16_ohm_m2": 26.1}, "ground_state": {"method": "r²SCAN+rVV10", "program": "dft", "energy_above_hull_meV_per_atom": 19, "magnetic_order": "none"}, "notes_on_the_results": {"notes": ["The plasma frequency is 3.52 eV along b, 2.97 along c and 2.93 along a, with a root mean square of 3.15. On their own k-mesh, these sums have 0.56 states per eV and atom at the Fermi level.", "The resistivity times λ is 18.0 × 10⁻¹⁶ Ω m² along b, 25.6 along c and 26.1 along a, with a harmonic mean of 22.6.", "The remaining notes are on the crystal's structure and ground state.", "The crystal lies 19 meV per atom above another structure of this formula, one from Alexandria in space group Pnma."]}, "run_times": {"this_property": ["r²SCAN+rVV10 single point with band energies, 5 runs (8 atoms, 240 k-points): from 8 s (bands at 68 k-points) to 13 s (bands at 320 k-points) on 16 vCPUs (AMD EPYC), summing to 49 s.", "BoltzTraP2, band interpolation and Boltzmann transport, 3 runs (8 atoms, 5 bands): from 3 s (68 irreducible k-points) to 5 s (420 irreducible k-points) on 4 vCPUs (AMD EPYC), summing to 12 s.", "Together these used 14 vCPU-minutes."]}}